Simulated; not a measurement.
{"step": "SiH3N(C(CH3)(NCH3))(CH3)* → SiH2N(C(CH3)(NCH3))(CH3)* + H*", "face": "δ-Ni₂Si(100)", "about": "Part of a network of reactions for the thermal atomic layer deposition of Ni2Si on itself. The slab was cut from the crystal at rev-vdW-DF2's lattice (a = 5.016, b = 3.715, c = 7.040 Å), and is 6.9 Å thick, with its lowest 44% of atoms held and Ni outermost. In rev-vdW-DF2 it had the lowest surface energy, by only 1 to 3%, of 57 endings of 9 low-index faces that aren't polar, each in its smallest cell, at chemical potentials midway between those of the film's equilibria with its two neighbouring solids. In rev-vdW-DF2's tests of this slab with Cl, CO and an adatom, a finer k-mesh than the energies' moved an energy of adsorption by up to 0.007 eV (0.5%), a wider cell (where the site was the same) by 0.009 eV (0.7%), and more held layers by 0.07 eV (5.0%), where the percentages are of those energies' mean size. The film is taken to be this form of the crystal, though it may grow in another, or be amorphous.", "method": "Plane-wave PAW DFT in our DFT code. rev-vdW-DF2 made the structures and vibrations, from starts that learned potentials proposed, and r²SCAN+rVV10, optB88-vdW and RPBE are single points on those structures. optB88-vdW is close kin to rev-vdW-DF2, so their agreement shows little, and RPBE has no dispersion, so it binds large fragments too weakly. A star marks what is adsorbed. Each fragment is alone in its cell on a clean face, where a film that grows is crowded and rough. Energies are electronic, with no zero-point energy unless they say so. The slab is Ni48Si24, with its lowest 32 atoms held, in a cell of 1.05 nm² by 25 Å, with a dipole correction. Its k-mesh is 2×2 shifted for structures and 3×3 for energies, which are extrapolated from a Gaussian smearing of 0.2 eV. Each energy had a search for lower electronic states. rev-vdW-DF2's also tested for a magnet, and the other methods have spin only where it found one. Wavenumbers are with the slab held still, so by the reduced mass the stretch of a bond to one of its atoms is too low, by up to about half where that atom is much the lighter. Reactants and products are each at their lowest found, and apart, from runs that aren't among those timed here. For a metal complex that any cycle doses, a whole silane, H2, O2, O3 and N2O, that is only among the forms in which it lands from the gas. Free molecules and solids were relaxed in rev-vdW-DF2 too, in cells and meshes of their own, and each method has one cutoff for them and the slab. Atoms count as bonded within 1.22 times the sum of their covalent radii plus 0.1 Å, and hollows of different stacking aren't told apart.", "search": "The learned potential PET-MAD began 18 scans and 40 guesses with the bonds half made, and refined the lowest, which it also tried at 24 other places. Another learned potential climbed from 32 copies of the lowest tops. DFT tried 4 of the lowest paths, and a lower one may exist. Moves between sites and conformers are taken to be faster than the step. One calculator jumped between all these structures, which is the likely cause of any warning on its trajectory's energy.", "known_errors": ["Against 15 barriers of small molecules on Ru, Rh, Ir and NiAl, derived from measurements (three are those of functionals that match molecular beams, one of them RPBE), the mean absolute error was 0.41 eV (46% of the mean size) in rev-vdW-DF2, 0.50 (55%) in r²SCAN+rVV10, 0.35 (39%) in optB88-vdW and 0.16 (18%) in RPBE. On average rev-vdW-DF2 put the 7 from the gas 0.56 eV (77%) too low, the 5 splittings on the surface 0.29 eV (31%) too low and the 3 recombinations 0.28 eV (22%) too high. In rev-vdW-DF2, 29 differences between them of over 0.2 eV (0.87 on average) were 58% off, and 86% had the right sign. So rev-vdW-DF2 missed our pass mark (0.2 eV and 25%, with differences under 50% off and 85% right in sign). RPBE met it. Trends between faces are barely tested. No measured case had a halogen, a precursor or a large ligand, or was on Mo or a silicide.", "A random 162 steps were searched again on PET-MAD alone, about three times as hard and from another seed. In rev-vdW-DF2 its top was over 0.1 eV lower (about 14% of a typical barrier) in 24, and that much higher in 11. Only 10 of the lower ones were converged saddles that lead to the products, and those were at most 0.5 eV lower.", "As a test of the program alone, VASP made r²SCAN+rVV10 single points on the same structures for 1099 steps of smaller fragments without spin. Its barriers differed from our DFT code's by a mean 0.004 eV (0.6% of their mean size), and by at most 0.03."], "outcome": "The top is a saddle that was converged on DFT's forces, with a negative curvature along its mode. DFT relaxations from its two sides gave the structures before and after it. Those could stop at 0.05 eV/Å, so either may be a shelf and no true minimum.", "top_above_the_reactants_eV": {"rev-vdW-DF2": 0.01, "r²SCAN+rVV10": 0.01, "optB88-vdW": 0.02, "RPBE": 0.03, "range": "0.02 eV, of values near zero (0.01 eV without RPBE)"}, "top_above_the_free_molecule_eV": {"rev-vdW-DF2": -2.81, "r²SCAN+rVV10": -3.21, "optB88-vdW": -2.71, "RPBE": -1.43, "range": "1.78 eV, 70% of their mean size (0.50 eV without RPBE)", "signs": "agree"}, "reaction_energy_eV": {"rev-vdW-DF2": -0.35, "r²SCAN+rVV10": -0.46, "optB88-vdW": -0.18, "RPBE": 0.05, "range": "0.51 eV, 196% of their mean size (0.28 eV without RPBE)", "signs": "differ, but only by RPBE's"}, "rates": {"about": "By transition-state theory, at kT/h over the highest in free energy of the top and the two sides, with no tunnelling, diffusion or count of equivalent paths. Where two fragments meet, a constant is per site, and is to be multiplied by both coverages. The adsorbate's atoms vibrate harmonically on a rigid slab, with imaginary modes and those under 50 cm⁻¹ raised to that, which understates the entropy of what is loosely bound.", "°C": [200, 300, 400], "forward": {"rev-vdW-DF2_zero_point_change_to_the_top_eV": -0.04, "rev-vdW-DF2_prefactor_over_the_top_at_300_°C_per_s": "8.7e+12", "log10_rate_constant_per_s": {"rev-vdW-DF2": [13.0, 13.1, 13.1], "r²SCAN+rVV10": [13.0, 13.1, 13.1], "optB88-vdW": [13.0, 13.1, 13.1], "RPBE": [12.2, 12.3, 12.4], "range": [0.8, 0.8, 0.7], "range_without_RPBE": [0.0, 0.0, 0.0]}}, "backward": {"rev-vdW-DF2_zero_point_change_to_the_top_eV": -0.02, "rev-vdW-DF2_prefactor_over_the_top_at_300_°C_per_s": "3.2e+13", "log10_rate_constant_per_s": {"rev-vdW-DF2": [9.6, 10.4, 11.0], "r²SCAN+rVV10": [8.4, 9.4, 10.1], "optB88-vdW": [11.4, 11.9, 12.2], "RPBE": [13.0, 13.1, 13.1], "range": [4.6, 3.7, 3.0], "range_without_RPBE": [3.0, 2.5, 2.1]}}, "from_the_gas": {"about": "Of an ideal gas that is trapped at every collision, and then either leaves or takes this step, on 15 sites a nm².", "collisions_per_site_and_s_at_10_Pa": [7500.0, 6800.0, 6300.0], "log10_chance_per_collision": {"rev-vdW-DF2": [0.0, 0.0, 0.0], "r²SCAN+rVV10": [0.0, 0.0, 0.0], "optB88-vdW": [0.0, 0.0, 0.0], "RPBE": [0.0, 0.0, 0.0], "range": [0.0, 0.0, 0.0], "range_without_RPBE": [0.0, 0.0, 0.0]}}}, "in_rev-vdW-DF2": {"apart": {"SiH3N(C(CH3)(NCH3))(CH3)*": "N to 1 Ni; Si to 2 Ni; H to 1 Ni (×2)", "SiH2N(C(CH3)(NCH3))(CH3)*": "N to 1 Si; Si to 3 Ni and 2 Si; H to 1 Ni (×2)", "H*": "H to 2 Ni"}, "along_the_path": {"before": {"eV_against_the_top_on_the_structures_mesh": -0.01, "parting_Si16–H19_Å": 1.79, "bonded": "N to 1 Ni; Si to 2 Ni; H to 1 Ni (×2)"}, "top": {"eV_against_the_top_on_the_structures_mesh": 0.0, "parting_Si16–H19_Å": 2.03, "bonded": "N to 1 Ni; Si to 2 Ni; H to 1 Ni (×2)"}, "after": {"eV_against_the_top_on_the_structures_mesh": -0.02, "parting_Si16–H19_Å": 2.41, "bonded": "N to 1 Ni; Si to 2 Ni and 1 Si; H to 1 Ni; H to 1 Ni and 1 Si"}}, "at_the_top": {"bonds_to_the_slab_Å": {"N5–Ni(s)": [1.94], "Si16–Ni(s)": [2.23, 2.26], "H18–Ni(s)": [1.61], "H19–Ni(s)": [1.53]}, "own_bonds_Å": {"C1–N5": 1.47, "N5–C6": 1.31, "C6–C7": 1.51, "C6–N11": 1.38, "N11–C12": 1.47, "N11–Si16": 1.8, "Si16–H17": 1.5, "Si16–H18": 1.69}, "bader_charge_e": 0.01, "bader_charges_e": {"C1": 0.32, "N5": -1.1, "C6": 1.02, "C7": 0.01, "N11": -1.41, "C12": 0.31, "Si16": 2.07}, "work_function_eV": {"clean": 4.95, "with_it": 3.69}, "d_band_centre_of_the_bonded_atoms_when_clean_eV": -1.43, "largest_move_of_a_slab_atom_Å": 0.38, "wavenumbers_cm-1": "342i 40 69 80 85 121 144 178 179 201 213 273 307 335 366 409 458 472 501 513 560 676 719 780 848 975 993 1018 1070 1092 1098 1104 1127 1147 1315 1348 1383 1408 1419 1426 1438 1439 1451 1454 1540 1548 1751 2089 2902 2909 2947 2966 2976 3001 3019 3047 3067", "structure_Å": "C1 0.00 0.00 2.65; H2 -0.33 0.98 3.03; H3 -0.01 -0.73 3.48; H4 -0.72 -0.33 1.90; N5 1.33 0.10 2.03; C6 2.33 0.43 2.81; C7 2.08 0.84 4.25; H8 1.46 0.07 4.75; H9 3.01 0.94 4.81; H10 1.52 1.78 4.30; N11 3.64 0.44 2.37; C12 4.52 1.47 2.94; H13 5.28 1.74 2.18; H14 3.96 2.38 3.16; H15 5.05 1.13 3.85; Si16 4.55 -0.93 1.66; H17 5.43 -1.34 2.80; H18 3.44 -2.20 1.66; H19 6.09 0.18 0.94; Ni(s) 1.28 0.10 0.09; Ni(s) 5.58 -0.52 -0.31; Ni(s) 3.79 -2.34 0.10"}}, "doubts": ["Some of these results are doubtful; see the notes after them."], "notes_on_the_results": {"doubts": ["On PET-MAD the molecule broke as it landed in 65 of 112 tries, so it probably also has a faster way to split than this one."]}, "run_times": ["a search for a fragment's poses with the learned potential PET-MAD (91 atoms): 1,879 s on 16 vCPUs (AMD EPYC).", "a search for a step's saddles with the learned potential PET-MAD (91 atoms): 2,055 s on 16 vCPUs (Intel Xeon).", "rev-vdW-DF2 search for a saddle and its ends in our DFT code, with the learned potential PET-MAD choosing the steps, 2 runs (91 atoms): 584 to 903 s each on 16 vCPUs (AMD EPYC, Intel Xeon).", "rev-vdW-DF2 relaxation of a slab in our DFT code (72 atoms): 23 s on 16 vCPUs (AMD EPYC).", "rev-vdW-DF2 single point on a slab in our DFT code, with a search for lower electronic states, 3 runs (72 to 91 atoms): 17 to 301 s each on 16 vCPUs (AMD EPYC).", "r²SCAN+rVV10 single point on a slab in our DFT code, with a search for lower electronic states, 2 runs (72 to 91 atoms): 100 to 264 s each on 16 vCPUs (AMD EPYC, Intel Xeon).", "optB88-vdW single point on a slab in our DFT code, with a search for lower electronic states, 2 runs (72 to 91 atoms): 37 to 140 s each on 16 vCPUs (AMD EPYC, Intel Xeon).", "RPBE single point on a slab in our DFT code, with a search for lower electronic states, 2 runs (72 to 91 atoms): 30 to 132 s each on 16 vCPUs (AMD EPYC, Intel Xeon).", "searches for saddles and their ends with a learned potential, and not DFT (91 atoms): 28 s on one shared H100.", "rev-vdW-DF2 force constants of an adsorbate by finite differences in our DFT code, 4 runs (91 atoms): 404 to 1,127 s each on 16 vCPUs (AMD EPYC, Intel Xeon)."]}